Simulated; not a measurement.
{"formula": "EuPd2Si2", "space_group": "I4/mmm", "property": "the phonon spectrum, its stability, and the vibrational entropy and zero-point energy", "method": {"name": "harmonic phonons, starting from the crystal as relaxed in r²SCAN", "program": "dft", "settings": {"functional": "r2SCAN"}, "run_in": "r²SCAN", "by_quantity": ["standard entropy: r²SCAN, harmonic, at 298 K", "heat capacity: r²SCAN, harmonic, at constant volume, at 298 K", "highest phonon at Γ without LO–TO splitting: r²SCAN, harmonic"], "in_general": "Force constants come from frozen waves, after relaxing the crystal again if the functional is another, and the LO–TO splitting from Born charges. Anharmonicity is left out, so a structure that heat keeps stable can have imaginary modes. Soft modes depend strongly on the cell, and therefore on the functional. Nine in ten simple crystals' entropies lie within 6% of measured ones (76 tests; CRC Handbook; Robie and Hemingway, 1995). The DFT code gives the forces and Born charges. Our own scripts find the force constants and frequencies at the calculated wavevectors. phonopy interpolates between them, and the scripts sum over its modes."}, "notes": ["Harmonic phonons with r²SCAN, by frozen waves at 4 distinct wavevectors, interpolated by phonopy from a superlattice that is at least 8 Å across. The electrons are smeared by 0.15 eV, which weakens any anomaly that comes from the Fermi surface.", "Dispersion: every mode's frequency in cm⁻¹ along three lines from Γ, in the reciprocal axes of the conventional cell, up to the wave that doubles the primitive cell. A point with * is interpolated. On a superlattice under 10 Å across, a low mode with * can be off by half or more, as one was in HfVGe."], "values": {"has_no_imaginary_phonon_by_r²SCAN": true, "lowest_optical_phonon_at_Γ_(negative_if_imaginary)_by_r²SCAN_in_cm⁻¹": 111, "highest_phonon_at_Γ_without_the_LO_shift_by_r²SCAN_in_cm⁻¹": 361, "lowest_phonon_among_the_waves_that_double_the_cell_(negative_if_imaginary)_by_r²SCAN_in_cm⁻¹": 82, "most_imaginary_phonon_(negative_or_0_if_there_is_none)_by_r²SCAN_in_cm⁻¹": 0, "top_of_the_phonon_spectrum_by_r²SCAN_in_cm⁻¹": 361, "mean_phonon_frequency_by_r²SCAN_in_cm⁻¹": 177, "ratio_of_the_lowest_phonon_gap's_upper_edge_to_its_lower_(1_if_there_is_no_gap)_by_r²SCAN": 1.51, "zero-point_energy_by_r²SCAN_in_meV_per_atom": 33.0, "vibrational_entropy_at_298_K_by_r²SCAN_in_J/(K·mol_of_atoms)": 33.3, "harmonic_heat_capacity_at_298_K_by_r²SCAN_in_J/(K·mol_of_atoms)": 23.2}, "structure": {"cell": {"a": 4.227, "c": 9.949}, "sites": [["Eu", "2a", 0, 0, 0], ["Pd", "4d", 0, 0.5, 0.25], ["Si", "4e", 0, 0, 0.3786]], "relaxed_in": "r²SCAN", "starting_structure": "a calculated one from the Materials Project"}, "notes_on_the_results": {"notes": ["Stability: no mode is imaginary at the wavevectors that were calculated, and the interpolation finds none between them, though it can miss a weak instability to a uniform strain.", "At Γ the optical modes are at 111 (×2), 115 (×2), 115, 134, 264, 276 (×2), 292 (×2) and 361 cm⁻¹. No mode elsewhere is higher.", "On the zone's boundary, where a wave doubles the cell, the lowest mode at each point is 82 cm⁻¹ at q = (1/2, 0, 1/2), 83 cm⁻¹ at q = (0, 0, 1) and 87 cm⁻¹ at q = (1/2, 1/2, 0). The softest has 71% of its kinetic energy on Pd and 22% on Eu, and moves the atoms mostly perpendicular to c. Pd moves furthest. Here q is in the reciprocal axes of the conventional cell.", "Branches, with each element's share of their kinetic energy: 9 from 0 to 162 cm⁻¹ (62% Pd, 33% Eu); 5 from 244 to 296 cm⁻¹ (91% Si); 1 from 327 to 361 cm⁻¹ (98% Si). The widest gap between them spans 82 cm⁻¹. The lowest gap runs from 162 to 244 cm⁻¹, and the frequency of its upper edge is 1.51 times that of its lower edge.", "The mean frequency is 177 cm⁻¹. By element it is 100 for Eu, 121 for Pd and 273 for Si. At 298 K the root-mean-square displacement along one axis, averaged over all directions, is 0.077 Å for Eu, 0.082 Å for Pd and 0.079 Å for Si. On a superlattice under 10 Å across they may be off by 5% or more, since it has few of the long waves on which they rest.", "The zero-point energy is 33.0 meV per atom, and the vibrational free energy, with it, is −20 meV per atom at 298 K, −153 at 600 K and −389 at 1000 K. At 298 K the entropy is 33.3 and the heat capacity at constant volume 23.2 J/(K·mol of atoms), which is 93% of 3R. These leave out anharmonicity, thermal expansion, the electrons' part and the spins' part.", "Along (ζ, 0, 0), ζ = 0: 0 (×3), 111 (×2), 115 (×2), 115, 134, 264, 276 (×2), 292 (×2), 361; ζ = 1/4*: 43, 57, 86, 103, 106, 108, 111, 124, 126, 254, 271, 273, 291, 296, 357; ζ = 1/2*: 77, 88, 94, 95, 97, 103, 122, 127, 127, 245, 271, 272, 288, 292, 346; ζ = 3/4*: 82, 86, 89, 93, 102, 110, 114, 124, 132, 254, 275, 278, 282, 283, 333; ζ = 1: 83 (×2), 86 (×2), 104, 113 (×2), 120, 129, 262, 279 (×2), 281 (×2), 327.", "Along (ζ, ζ, 0), ζ = 0: as above; ζ = 1/8*: 36, 42, 63, 105, 110, 110, 115, 121, 129, 258, 274, 275, 293, 293, 358; ζ = 1/4*: 70, 78, 99, 102, 104, 107, 119, 123, 128, 248, 270, 277, 292, 294, 350; ζ = 3/8*: 92 (×2), 99, 100, 107, 109, 121, 134, 148, 244, 271, 286, 286, 293, 338; ζ = 1/2: 87, 92, 96, 111, 115, 117, 117, 136, 158, 246, 273, 280, 292, 292, 332.", "Along (0, 0, ζ), ζ = 0: as above; ζ = 1/4*: 24 (×2), 38, 109 (×2), 115 (×2), 116, 132, 263, 276 (×2), 291 (×2), 357; ζ = 1/2*: 47 (×2), 73, 104 (×2), 114 (×2), 118, 130, 262, 277 (×2), 288 (×2), 346; ζ = 3/4*: 68 (×2), 96, 97 (×2), 113 (×2), 120, 128, 261, 278 (×2), 284 (×2), 333; ζ = 1: 83 (×2), 86 (×2), 104, 113 (×2), 120, 129, 262, 279 (×2), 281 (×2), 327."]}, "run_times": {"this_calculation": ["r²SCAN single point, 18 runs (spin-polarised): from 25 s (10 atoms, 576 k-points) to 3.6 min (20 atoms, 288 k-points) on 16 vCPUs, summing to 33 min.", "phonopy, phonon spectrum and thermal properties from given force constants (5 atoms): 2 s on 4 vCPUs (AMD EPYC).", "phonopy, phonon dispersion from given force constants (5 atoms): 2 s on 4 vCPUs (AMD EPYC).", "Together these used 8.8 vCPU-hours."]}}